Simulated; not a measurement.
{"formula": "WMoS4", "space_group": "Cmm2", "property": "point defect", "of": {"defect": "W vacancy"}, "method": {"name": "r²SCAN+rVV10 supercell at one k-point, searched from several starting structures in PBEsol, corrected for its size, and set against HSE06's band edges", "program": "VASP 6.6.1, with our DFT code for the band edges and the permittivity, and pydefect 0.10.1 for the correction", "known_error": "This sort of defect wasn't checked systematically, but donors' levels deeper than 0.1 eV were 0.4 eV from measured ones on average, and anion vacancies' 0.6 eV; formation energies were 0.5 eV off for Schottky and Frenkel pairs, nearly all in halides, and a like calculation of neutral oxygen vacancies was 0.8 eV off."}, "notes": ["Charges from +2 to −4 were calculated, in a supercell of 48 atoms whose images lie 9.6 Å apart. There, at one mean-value k-point, away from Γ, VASP relaxed 45 defect structures with PBEsol, and then, with r²SCAN+rVV10, the best at each charge that the defect held. A relaxation stops, often at its first step in the second functional, once it is predicted to gain under 4 meV more in the first or 8 meV in the second, and that gain is counted. One that runs out of steps may have up to 50 meV left. The size correction (after Kumagai and Oba) uses a static permittivity of 5.3 to 14.0 by axis."], "caution": "Some of these results are doubtful; see the notes after them.", "structure": {"cell": {"a": 3.179, "b": 12.644, "c": 5.488}, "sites": [["W", "2a", 0, 0, 0], ["Mo", "2b", 0, 0.5, 0.4978], ["S", "4e", 0, 0.1233, 0.3318], ["S", "4e", 0, 0.3769, 0.833]], "relaxed_in": "r²SCAN+rVV10", "starting_structure": "a calculated one from the Open Quantum Materials Database"}, "values": {"host_band_gap_eV": 1.53, "stable_charges": null, "transition_levels": [{"charges": "0/-1", "above_valence_band_eV": null, "below_conduction_band_eV": null}, {"charges": "-1/-2", "above_valence_band_eV": null, "below_conduction_band_eV": null}, {"charges": "-2/-3", "above_valence_band_eV": null, "below_conduction_band_eV": null}], "formation_energy_with_fermi_level_at_valence_band_top_eV": {"0": null, "-1": null, "-2": null, "-3": null, "-4": 8.36}, "formation_energy_with_fermi_level_in_mid_gap_eV": null, "growth_for_these_energies": {"favours_the_defect": "most", "chemical_potentials_from_elements_at_0_K_eV": {"W": -2.75}, "in_equilibrium_with": ["elemental S", "solid WS₂ from the Materials Project"]}, "opposite_growth": {"chemical_potentials_from_elements_at_0_K_eV": {"W": 0.0}, "in_equilibrium_with": ["elemental W"], "adds_to_formation_energy_eV": 2.75}, "unpaired_electrons": {"0": 0, "-1": null, "-2": null, "-3": null}}, "ground_state": {"method": "r²SCAN+rVV10", "program": "our DFT code", "energy_above_hull_meV_per_atom": 3, "magnetic_order": "none"}, "notes_on_the_results": {"notes": ["Aligned by the mean electrostatic potential, HSE06's valence-band top lies 0.26 eV below r²SCAN+rVV10's, and its conduction-band bottom 0.19 eV above r²SCAN+rVV10's, whose gap is 1.08 eV with the supercell's settings. These values leave out spin–orbit coupling, which narrows the ground state's gap by 0.05 eV. Unless it is said below, a deep level stays put while those edges move, so its depth changes by that edge's shift.", "At a charge of −3, with three unpaired electrons and 79% of the atoms' spin on four Mo and two W, its 6 nearest S (at first 2.40 Å away) move about 0.05 Å outwards. At a charge of −2, with two unpaired electrons and 81% of the atoms' spin on four Mo and two W, its 6 nearest S (at first 2.40 Å away) move about 0.05 Å outwards. At a charge of −1, with one unpaired electron and 62% of the atoms' spin on two Mo, its 6 nearest S (at first 2.40 Å away) move by up to 0.1 Å outwards and 0.6 Å inwards, and two S have formed a bond of 2.04 Å. At a charge of 0, its 6 nearest S (at first 2.40 Å away) move by up to 0.2 Å outwards.", "These energies put the crystal 3 meV per atom above its competing phases of other formulas, which is within the functional's error, so it is taken as level with them, which narrows the chemical potentials' range or fixes them.", "At a charge of −2 or above, the vacancy's holes can bond the anions around it in many ways. So further starting structures brought those anions together, or moved one towards the empty site. The most promising new structures, if any, were also relaxed in r²SCAN+rVV10, and count where it finds them clearly lower. A still lower one isn't ruled out. The spin isn't settled, since with no unpaired electrons the charge of −2 lies only about 0.14 eV higher than with two; and with one unpaired electron the charge of −3 lies only about 0.02 eV higher than with three.", "This method gives each carrier all of its band edge's move from r²SCAN to HSE06, or none of it, though a carrier may really take a part. Carriers that several atoms near the defect share are given none, which may leave the calculated state too low at a charge of +2, +1, 0, −1, −2 and −3. Carriers in a wide orbital are given all of it, which raises the calculated state by 0.5 eV at a charge of +2 and 0.3 eV at +1, and may be too much. So the energy at a charge of +2, +1, 0, −1 or −2 turns on that, and isn't settled. That leaves the list of stable charges, the formation energy in mid-gap and the levels (0/−1), (−1/−2) and (−2/−3) unsettled.", "A separate search, for the crystal's doping limits, found this defect lower at a charge of −3. So which charges are stable isn't settled, nor is any level or energy that this undercuts. The closed shell at a charge of −4 didn't come out stable, but may be, since in r²SCAN the size correction and the valence-band top's move to HSE06's come to over two thirds of its level's height.", "These numbers aren't settled, and are only for information. The charges that came out stable are 0, −1, −2 and −3.", "At a charge of −4, where it isn't stable, the last carriers may be the band's own, which only so small a cell holds near the defect. The size correction reaches 3.8 eV, so the energy at a charge of −3 and −4 is less sure. Each charge's spin was chosen at a k-point that splits degenerate levels, and in PBEsol unless another came close there, so a higher one may be the true one.", "Separate calculations, on this crystal or similar ones, suggest that, at a charge of +1, −1 or −3, the vacancy may have a lower structure than this search found, in which an atom of another element has left its own site for the empty one. So the values that this is estimated to change most aren't given, and others may be off by some tenths of an eV. The other values and notes are for the structures that were found, which may persist behind a barrier that wasn't calculated.", "The remaining notes are on the crystal's structure and ground state.", "At its size, the gap in r²SCAN+rVV10 is typically 20 to 40% too narrow, by our tests, and can be under half the real one."]}, "run_times": {"this_property": ["Our DFT code, r²SCAN single point, 2 runs (6 atoms): 5 s (120 k-points) and 9 s (360 k-points) on 4 vCPUs (AMD EPYC).", "Our DFT code, r²SCAN single point with band energies, 4 runs (6 atoms): from 6 s (120 k-points, bands at 35 k-points) to 8 s (162 k-points, bands at 4 k-points) on 4 vCPUs (AMD EPYC), summing to 30 s.", "Our DFT code, HSE06 single point with band energies (6 atoms, 162 k-points, bands at 3 k-points): 60 s on 16 vCPUs (AMD EPYC).", "Our DFT code, r²SCAN DFPT Γ-point phonons, permittivity and Born charges with their ground state (6 atoms, 160 k-points, further k-points of its own for the field's response): 25 s on 16 vCPUs (AMD EPYC).", "pydefect, finite-size charge corrections, 43 runs: 2 to 4 s each on 4 vCPUs, summing to 1.8 min.", "Its runs, timed or not, include those on the perfect crystal, and any on an element, but not those behind its hull of competing phases."]}}